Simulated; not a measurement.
{"title": "Selective deposition: binding and first reactions of AlCl₃ [aluminium trichloride] on bare W(110)", "notation": "A star marks what is bound to the surface.", "series": [{"series": "Selective deposition: AlCl₃ [aluminium trichloride] on each surface", "what_changes": "the surface"}, {"series": "Selective deposition: each precursor on bare W(110)", "what_changes": "the precursor"}], "method": {"slab": "The slab was cut from the bulk crystal, with 4 atomic layers. The lowest 2 are held at the bulk's places. For this record DFT relaxed all but the 32 held atoms of the slab's 64 (W₆₄), in a periodic cell of 10.95 by 10.95 Å at 109° (1.13 nm²) that is 25 Å high.", "dft": "Plane-wave PAW DFT, with a cutoff of 510 eV (around which the plane waves fade out), a 3×3 mesh of k-points centred on Γ, Gaussian smearing of 0.2 eV and a dipole correction. Each gas is one molecule in a box, at the same cutoff. Structures were converged on r²SCAN+rVV10's own forces, to 0.03 eV/Å unless a doubt says otherwise, by our optimiser, in which a learned potential only chooses the next point. Each energy is then a single point with a search for lower electronic states, magnetic ones included. The values in optB88-vdW, rev-vdW-DF2 and RPBE are such single points on r²SCAN+rVV10's structures, and not those methods' own minima or saddles. RPBE has no dispersion term, so can put a state that dispersion binds, as it does a large adsorbed molecule, far too high.", "search_for_poses": "Poses of the whole molecule were proposed by the learned potential PET-MAD-S 1.6.0 and another learned potential, from 208 starts and by brief heating. DFT relaxed 6 of the lowest. The bound state is the lowest that stayed whole, of those and of the reactions' own starts, and a lower one may exist.", "search_for_reactions": "The sorts of reaction were chosen by rule, from the molecule's groups and the face's sites. Each was searched with the potential PET-MAD (PET-MAD-S 1.6, learned from r²SCAN without spin), with D3(BJ) added, from many docked starts at a few sites of each kind and from the lowest poses, by climbing from half-made bonds and by driving them. DFT followed the likeliest paths of the likeliest sorts, going by their tops and by how firmly their products are held. A product is its own path's, and a lower one may lie at another site. No barrier was searched for between the gas, the bound state and a path's own start. A lower path, or another reaction altogether, may exist.", "warnings": "The optimiser's points go through the program's interface for dynamics, which can warn of a trajectory's energy whenever the search jumps to an unrelated structure. A real change of electronic state at a given structure shows against its single point, and is then listed as a doubt.", "states": "All of these are r²SCAN+rVV10's, unless a key names another method. An atom's number is its place in the cell, and a bonded neighbour is any atom within about 1.3 times the sum of the covalent radii, which at a saddle can be a mere contact. Energies count from the surface before the step, with any arriving gas far away. An imaginary wavenumber is from DFT's curvature along a direction that the optimiser's model gave, so its size is a lower limit. Where a molecule has no bound empty level, its LUMO is a state of its box. A d band's centre is taken from 10 eV below the Fermi level to 5 eV above. The dipole is the whole cell's, and is positive where its positive end is on top. Positions are those of the molecule and the atoms that hold it, with the vacuum along +z."}, "known_errors": ["This method's transition states missed our check against measurements: r²SCAN+rVV10 put 18 of 19, mostly of small molecules on silicon and metals, lower against the gas than experiments do, and was off by 0.38 eV on average (76% of their mean size, or 3.7 decades in a rate at 250 °C), and rev-vdW-DF2 by 0.30 eV (59%). A second check judged r²SCAN+rVV10's mean errors by pass marks that we fixed beforehand. Its measurements are mostly of small molecules, and its desorptions mostly of weakly bound ones, near 200 K. The 55 free-energy barriers to desorption from metals were 22% off, mostly too high, which passes, but is no better than guessing one value for all (rev-vdW-DF2 was 30% off, mostly too low, and misses). Without Au and Ag r²SCAN+rVV10's error is 32%, which would miss. The 31 on bare oxides and graphite were 18% off, which passes (rev-vdW-DF2 was 29% off, and misses). The 20 prefactors of desorption were 1.5 decades off, mostly too high, which only just passes, but is no better than guessing one value for all. The 16 free-energy barriers to a first reaction on metals were 26% off, mostly too low, which misses (rev-vdW-DF2 was 26% off, mostly too low, and misses). The 14 free-energy barriers to a layer's decomposition on metals were 51% off, mostly too high, which misses, and is no better than guessing one value for all (rev-vdW-DF2 was 50% off, and misses). The worst was four times too high, in a perfect layer that left its fragments no free site, and 3 more layers gave no value. The 10 chances that a precursor reacts at a collision were 4.2 decades off, too high in 8, which misses, and is no better than guessing one value for all (rev-vdW-DF2 was 4.0 decades off, too high in 8, and misses). About half of those references are our estimates from the dose that saturates a face, whereas the calculation is for its best site. The 12 chances that H₂ or CH₄ reacts at a collision with a metal were 1.6 decades off, too high in 12, which passes (rev-vdW-DF2 was 1.0 decades off, too high in 10, and passes). The 43 full layers' densities were 27% off, which misses. On metals the outcome was right for 42 of 43 molecules that react on heating, and 18 of 27 that leave whole, which misses. Another 5 of its slowest cases hadn't ended. No rate was checked for a precursor of Mo, Ru or Hf, on a native oxide, or for any precursor on a layer.", "In r²SCAN+rVV10, 39 bound states moved by 0.02 eV on average (1% of the binding), and by 0.2 eV at most. The tops of 34 fastest reactions moved by 0.11 eV (11% of the barrier): four were lower by 0.1 to 0.5 eV, and three were higher, the worst by 0.8 and 1.2 eV. Once a slower reaction's top fell by 0.5 eV, which made it the fastest. Both searches share their potentials and their rules for sites, so they can miss the same path.", "Outside the rates, energies are electronic ones, extrapolated to no smearing, with no zero-point, thermal or entropy terms and no spin–orbit coupling. They hold for this slab and coverage, and the slab's size wasn't varied for this case.", "The face is one ideal slab, without steps, defects or impurities other than any that its description names, and it carries one such molecule in each cell.", "These are calculated steps on ideal slabs, and no forecast of whether or where a film grows, even where the methods agree. A rule that we built on such steps called 22 of 50 published cases of selective deposition rightly (44%), where always saying “no selectivity” gets 25."], "binding": {"value": {"quantity": "adsorption energy, which is negative where it binds. With its sign turned it's the barrier to desorption, if none lies in the way of adsorption", "eV": {"r²SCAN+rVV10": -2.72, "optB88-vdW": -2.4, "rev-vdW-DF2": -2.43, "RPBE": -1.38}, "agreement": "The slab's 3 methods with dispersion agree on the sign, and span 0.32 eV, or 12% of r²SCAN+rVV10's value. RPBE, without dispersion, has the same sign as r²SCAN+rVV10."}, "relaxed_poses_above_the_lowest_in_r²SCAN+rVV10_eV": "0.00 (it reacted), 0.19 (it reacted), 0.41, 0.43, 0.46, 0.48. These are the relaxations' own energies, before any search for a lower magnetic state.", "held_by": "3 bonds between its Al and the face's W and 2 bonds between its Cl and the face's W", "shortest_distances_Å": {"its Al to the face's W": 2.7, "its Cl to the face's W": 2.57}, "its_most_stretched_bond": "Al–Cl, by 10%", "states": {"the surface alone": {"bonded_neighbours_Å": {"W49": "10 W at 2.68 to 3.16", "W52": "10 W at 2.68 to 3.16"}, "bader_charges_e": {"W49": -0.06, "W52": -0.06}, "work_function_eV": 4.99, "d_band_centres_from_the_fermi_level_eV": {"W49": -0.2, "W52": -0.2}, "dipole_e_Å": 0.06}, "the free molecule": {"bonded_neighbours_Å": {"Al65": "Cl67 2.07, Cl68 2.07, Cl66 2.07", "Cl66": "Al65 2.07", "Cl68": "Al65 2.07"}, "bader_charges_e": {"Al65": 2.44, "Cl66": -0.81, "Cl68": -0.81}, "homo_lumo_gap_eV": {"r²SCAN+rVV10": 6.51}}, "the bound molecule": {"bonded_neighbours_Å": {"W49": "10 W at 2.69 to 3.17, Al65 2.70", "W52": "Cl68 2.57, 10 W at 2.73 to 3.23, Al65 2.94", "Al65": "Cl66 2.10, Cl67 2.26, Cl68 2.26, W49 2.70, W53 2.94, W52 2.94", "Cl66": "Al65 2.10", "Cl68": "Al65 2.26, W52 2.57"}, "bader_charges_e": {"W49": -0.39, "W52": 0.15, "Al65": 2.03, "Cl66": -0.82, "Cl68": -0.76, "sum over the atoms from the gas": -0.32}, "work_function_eV": 5.29, "dipole_e_Å": -0.13}}, "vibrations": {"method": "r²SCAN+rVV10, harmonic, with imaginary wavenumbers written as negative", "moving_atoms": "AlCl3", "zero_point_energy_less_the_reactants_eV": 0.01, "wavenumbers_per_cm": [529, 355, 334, 229, 186, 177, 126, 119, 66, 60, 45, 33]}, "positions_Å": "W49 3.66 5.16 12.64; W52 4.54 2.56 12.74; W53 6.41 5.20 12.74; Al65 4.72 4.41 15.01; Cl66 3.65 5.16 16.66; Cl67 6.90 4.97 15.24; Cl68 4.93 2.17 15.24"}, "reactions": [{"sort": "scission of its Al–Cl bond", "equation": "AlCl₃ → AlCl₂* + Cl*", "reacting_bonds": {"where_the_path's_search_began": "over one W atom", "bonds_to_break": ["Al65–Cl68"], "pairs_that_the_search_drew_together": ["Al65–W54", "Cl68–W54"]}, "outcome": "No barrier was found along this path. DFT followed it downhill to the reacted state. It starts 2.72 eV below the reactants apart, with the gas's nearest atom 2.6 Å from one of the surface's. That took a rough scan of the bonds' lengths out of a shallow minimum, which rose by no more than 0.01 eV. The product has a lower form, which a learned potential found and DFT relaxed, and the way to it wasn't calculated. The reaction energy is that form's.", "values": [{"quantity": "reaction energy with all the products on the surface, from the reactants apart", "eV": {"r²SCAN+rVV10": -3.17, "optB88-vdW": -2.68, "rev-vdW-DF2": -2.81, "RPBE": -1.58}, "agreement": "The slab's 3 methods with dispersion agree on the sign, and span 0.49 eV, or 15% of r²SCAN+rVV10's value. RPBE, without dispersion, has the same sign as r²SCAN+rVV10."}], "states": [{"state": "the path's start", "is": "a minimum", "energy_eV": -2.72, "lengths_Å": {"Al65–Cl68": 2.26, "Al65–W54": 2.94, "Cl68–W54": 2.57}, "bonded_neighbours_Å": {"W54": "Cl68 2.57, 10 W at 2.72 to 3.24, Al65 2.94", "Al65": "Cl66 2.10, Cl68 2.26, Cl67 2.27, W53 2.70, W49 2.93, W54 2.94", "Cl68": "Al65 2.26, W54 2.57"}, "bader_charges_e": {"W54": 0.15, "Al65": 2.02, "Cl68": -0.76, "sum over the atoms from the gas": -0.33}, "work_function_eV": 5.29, "dipole_e_Å": -0.13, "other_bonds_since_the_reactants": "W49–Al65, W49–Cl67 and W53–Al65 formed"}, {"state": "the path's end", "is": "a minimum", "energy_eV": -2.94, "lengths_Å": {"Al65–Cl68": 3.35, "Al65–W54": 3.11, "Cl68–W54": 2.5}, "bonded_neighbours_Å": {"W54": "Cl68 2.50, 10 W at 2.68 to 3.21, Al65 3.11", "Al65": "Cl66 2.10, Cl67 2.25, W53 2.55, W49 3.04, W54 3.11", "Cl68": "W54 2.50, W55 2.57, W50 2.58"}, "bader_charges_e": {"W54": 0.13, "Al65": 1.88, "Cl68": -0.64, "sum over the atoms from the gas": -0.37}, "work_function_eV": 5.17, "dipole_e_Å": -0.06, "other_bonds_since_the_reactants": "W49–Al65, W49–Cl67, W50–Cl68, W53–Al65 and W55–Cl68 formed"}, {"state": "the settled product", "bonded_neighbours_Å": {"W54": "Cl68 2.50, 10 W at 2.64 to 3.23", "Al65": "Cl66 2.10, Cl67 2.35, W52 2.63, W56 2.71, W53 2.98", "Cl68": "W54 2.50, W55 2.56, W50 2.57"}, "bader_charges_e": {"W54": 0.16, "Al65": 1.6, "Cl68": -0.62}, "work_function_eV": 5.15, "dipole_e_Å": -0.04}], "positions_Å": {"the settled product": "W49 3.63 5.15 12.70; W50 2.71 7.76 12.68; W52 4.50 2.53 12.60; W53 6.41 5.16 12.71; W54 5.54 7.75 12.63; W55 4.54 10.38 12.67; W56 7.29 2.58 12.66; Al65 5.76 3.16 14.82; Cl66 6.06 2.62 16.83; Cl67 5.01 5.38 14.93; Cl68 4.23 8.66 14.55"}}], "rates": {"about": "Rates are by transition-state theory, from each named method's energies on r²SCAN+rVV10's structures, with a value for each temperature. The spread is the range of the methods' logarithms. rev-vdW-DF2 and optB88-vdW are close kin, so their agreement shows little. Gases are ideal, with their translation, rigid rotation, symmetry number and spin. Calculated vibrations are r²SCAN+rVV10's harmonic ones, of the whole molecule and of the surface's light atoms that it engages. A small imaginary one counts as real, and any under 50 cm⁻¹ is raised to that. Every site is taken to cover 0.2 nm², to match the calculated one, to ignore its neighbours and to trap each molecule that strikes it while it's empty. Desorption follows from that by detailed balance. “At once” marks a constant over kT/h, about 10¹³ s⁻¹, where this theory fails and no spread is given. A reaction's rate is how fast an unreacted site is converted for good, if that were its only reaction. A product can fall back until its by-product leaves, or until a further step uses it up, which is assumed to take a second. Only the time that a site spends unreacted is counted, so a rate can exceed that step's. A reaction with no barrier, whose product lies below the bound molecule, is taken straight from the gas, with no wait as that molecule, so its rate is an upper limit. The rate includes the wait for a molecule, so it can't exceed the collisions, and methods that all reach that limit may still differ on the barrier. Tunnelling, other conformers and a weakly bound molecule's free gliding are left out, so the spread isn't the whole error. These are single steps on an ideal face, and not rates of growth.", "celsius": [150, 250, 350, 450], "gas_pressure_Pa": 10, "log10_collisions_with_a_site_per_second": [4.3, 4.3, 4.3, 4.2], "the_whole_molecule": {"vibrations": "calculated", "entropy_of_adsorption_J_per_mol_K_at_250_C_and_1_bar": -161, "desorption": {"log10_prefactor_per_second_at_250_C": 16.5, "arrhenius_activation_energy_eV_at_250_C": {"r²SCAN+rVV10": 2.61, "rev-vdW-DF2": 2.32, "optB88-vdW": 2.29}, "log10_rate_constant_per_second": {"r²SCAN+rVV10": [-14.6, -8.7, -4.7, -1.8], "rev-vdW-DF2": [-11.2, -5.9, -2.3, 0.2], "optB88-vdW": [-10.8, -5.6, -2.1, 0.5], "spread": [3.8, 3.1, 2.6, 2.3]}}, "log10_share_of_sites_taken_if_it_did_not_react": {"r²SCAN+rVV10": [0.0, 0.0, 0.0, 0.0], "rev-vdW-DF2": [0.0, 0.0, 0.0, 0.0], "optB88-vdW": [0.0, 0.0, 0.0, 0.0], "spread": [0.0, 0.0, 0.0, 0.0]}}, "reactions": [{"equation": "AlCl₃ → AlCl₂* + Cl*", "note": "No barrier was found on the path to its product, so its rate is an upper limit.", "vibrations": "calculated", "log10_chance_that_a_colliding_molecule_reacts_before_it_leaves": {"r²SCAN+rVV10": [0.0, 0.0, 0.0, 0.0], "rev-vdW-DF2": [0.0, 0.0, 0.0, 0.0], "optB88-vdW": [0.0, 0.0, 0.0, 0.0], "spread": [0.0, 0.0, 0.0, 0.0]}, "log10_rate_per_site_per_second": {"r²SCAN+rVV10": [4.3, 4.3, 4.3, 4.2], "rev-vdW-DF2": [4.3, 4.3, 4.3, 4.2], "optB88-vdW": [4.3, 4.3, 4.3, 4.2], "spread": [0.0, 0.0, 0.0, 0.0]}}]}, "run_times": ["placing of the adsorbate's starts, by geometry alone: 3 s on 4 vCPUs (AMD EPYC).", "relaxations with a learned potential, and not DFT, 2 runs (68 atoms): 1 to 14 s each on one shared H100.", "anneals by molecular dynamics, and relaxations with a learned potential, and not DFT, 2 runs (68 atoms): 23 to 80 s each on one shared H100.", "search for poses with the learned potential PET-MAD-S 1.6.0 and D3 (68 atoms): 630 s on 16 vCPUs (AMD EPYC).", "r²SCAN+rVV10 relaxation, with the learned potential PET-MAD choosing the steps, 8 runs (64 to 68 atoms): 85 to 1,091 s each on 16 vCPUs (AMD EPYC, Intel Xeon).", "r²SCAN+rVV10 single point, with a search for lower electronic states, 5 runs (64 to 68 atoms): 508 to 1,578 s each on 16 vCPUs (AMD EPYC, Intel Xeon).", "r²SCAN+rVV10 relaxation of a molecule in the DFT code, with the learned potential PET-MAD choosing the steps (4 atoms): 19 s on 8 vCPUs (Intel Xeon).", "r²SCAN+rVV10 single point of a molecule in the DFT code, with a search for lower electronic states (4 atoms): 110 s on 8 vCPUs (Intel Xeon).", "search for the step's paths with the learned potential PET-MAD and D3(BJ) (68 atoms): 1,059 s on 16 vCPUs (Intel Xeon).", "r²SCAN+rVV10 search for saddles and their ends in the DFT code, with the learned potential PET-MAD choosing the steps (68 atoms): 1,276 s on 32 vCPUs (AMD EPYC).", "rev-vdW-DF2 single point, with a search for lower electronic states, 3 runs (64 to 68 atoms): 237 to 442 s each on 16 vCPUs (AMD EPYC, Intel Xeon).", "optB88-vdW single point, with a search for lower electronic states, 3 runs (64 to 68 atoms): 228 to 423 s each on 16 vCPUs (AMD EPYC, Intel Xeon).", "RPBE single point, with a search for lower electronic states, 3 runs (64 to 68 atoms): 221 to 782 s each on 16 vCPUs (AMD EPYC, Intel Xeon).", "rev-vdW-DF2 single point of a molecule in the DFT code, with a search for lower electronic states (4 atoms): 32 s on 8 vCPUs (Intel Xeon).", "optB88-vdW single point of a molecule in the DFT code, with a search for lower electronic states (4 atoms): 34 s on 8 vCPUs (Intel Xeon).", "RPBE single point of a molecule in the DFT code, with a search for lower electronic states (4 atoms): 19 s on 8 vCPUs (Intel Xeon).", "rev-vdW-DF2 single points on 2 structures in the DFT code, with a search for lower electronic states (68 atoms): 1,518 s on 16 vCPUs (Intel Xeon).", "optB88-vdW single points on 2 structures in the DFT code, with a search for lower electronic states (68 atoms): 689 s on 16 vCPUs (AMD EPYC).", "RPBE single points on 2 structures in the DFT code, with a search for lower electronic states (68 atoms): 510 s on 16 vCPUs (AMD EPYC).", "r²SCAN+rVV10 force constants by finite differences in the DFT code, 2 runs (68 atoms): 1,274 to 1,316 s each on 16 vCPUs (Intel Xeon).", "r²SCAN+rVV10 force constants by finite differences in the DFT code (4 atoms): 186 s on 8 vCPUs (Intel Xeon)."]}